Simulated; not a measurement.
{"material": "TiN(001) on N-ended TaN(10−12) (tungsten carbide structure)", "family": "metal films on conducting carbides and nitrides", "design": {"metal": "TiN(001)", "substrate": "theta-TaN(10-12):N"}, "interface": "TiN(001) on N-ended TaN(10−12) (tungsten carbide structure)", "metal_structure": "rock salt", "model": "A clean film on a clean face, at 0 K. It is strained to a common cell with at least six of its atoms to a layer, and never to a smaller one or a multiple of that, even where the two lattices match, so it usually meets the face at many different sites. The work of adhesion is the work to part them, or twice the metal's surface energy if that is less. The contact angle follows from it by the Young–Dupré equation.", "method": "r²SCAN+rVV10 with PAW at 450 eV, in the DFT code. The learned potential PET-MAD searched for the face's reconstruction and the film's placing, and DFT relaxed the lowest that it found, with the ceramic's lower half held and the film's outer layers rigid. There is no dipole correction. Each material's crystal and surface energy, and an insulator's band edges, were calculated once beforehand, and aren't among this design's timed runs.", "check_against_measurements": {"summary": "The work of adhesion was compared with published wetting, mostly read at second hand (Samsonov 1980, Xiao 1996, Nicholas 1998, Frage 2002, and others). Nearly all is of liquid drops, whose works were divided by 0.78, the median ratio of the liquids' measured tensions to the calculated surface energies. Only six pairs on these crystals were scored, too few for a verdict. Changes between Ag, Cu, Co and Ni on TiN were 0.89 J/m² off, against 1.68 for predicting none. The one change of substrate was 2.7 J/m² off, against a single doubtful angle for Co on ZrN, so the least change is supported only for a change of metal. On TiN and TiC, Ag, Cu, Co and Sn came out 0.5 to 1.2 J/m² too high. Pairs that reacted in the laboratory or were disputed were left out, though some are allowed here, such as Co on TiC. The angle was not scored, and the height is unchecked. Those six are all on the rock salt structure. Two that were found later, Cu on Mo₂C and Ag on Ti₂SnC, were missed by 0.1 and 0.2 J/m². The second was calculated to wet fully, so its value is just twice silver's surface energy. The other structures are unchecked, as are films of Sb, Bi and compounds.", "properties": {"work of adhesion": {"bar": "missed, with an error in a change of 1.30 J/m² where at most 0.45 was allowed, on 4 independent changes where 8 were needed", "least_change_taken_as_resolved": "1.5 J/m²"}}}, "warnings": ["This face's ending names its highest atoms, or an ionic crystal's highest cation, which needn't make up its whole outer plane.", "The film is perfectly ordered, and none of its elements is let gather at a face. Its contact angle is only formal."], "caution": "Some of these results are doubtful; see the notes after them.", "work_of_adhesion_J_per_m2": 1.51, "work_to_part_J_per_m2": 1.51, "work_to_part_before_sides_relax_J_per_m2": 3.29, "work_to_part_by_PET_MAD_J_per_m2": 0.92, "given_back_as_sides_relax_J_per_m2": {"film": 1.19, "ceramic": 0.58}, "contact_angle_degrees": 99, "metal_surface_energy_J_per_m2": 1.78, "ceramic_surface_energy_mean_of_both_faces_J_per_m2": 3.75, "first_layer_above_highest_ceramic_atom_angstrom": 1.94, "first_layer_to_nearest_ceramic_atom": {"N–N": {"least_angstrom": 2.41, "mean_angstrom": 2.78, "film_atoms": 10, "film_atoms_near_the_least": 5, "near_means_within_angstrom": 0.35}, "N–Ta": {"least_angstrom": 2.82, "mean_angstrom": 3.38, "film_atoms": 10, "film_atoms_near_the_least": 4, "near_means_within_angstrom": 0.35}, "Ti–N": {"least_angstrom": 1.92, "mean_angstrom": 2.6, "film_atoms": 10, "film_atoms_near_the_least": 5, "near_means_within_angstrom": 0.35}, "Ti–Ta": {"least_angstrom": 2.79, "mean_angstrom": 3.19, "film_atoms": 10, "film_atoms_near_the_least": 5, "near_means_within_angstrom": 0.35}}, "in_the_top_angstrom_of_a_cell_of_the_bare_face": "1 N and 1 Ta", "area_angstrom2": 85.5, "film_principal_strains": [-0.0193, -0.0235], "angle_as_laid_between_film_shortest_in_plane_bond_and_face_shortest_repeat_degrees": 8.1, "k_mesh": [4, 2, 1], "crystals": ["TaN is indexed in P-6m2, with a = 2.930 Å, c = 2.880 Å, as DFT relaxed it. It started from the Crystallography Open Database's entry 1538016, which PET-MAD relaxed first."], "structure_relaxed_by_PET_MAD": {"cell_angstrom": [[6.529, 0.0, 0.0], [-0.044, 13.091, 0.0], [0.0, 0.0, 27.657]], "elements": ["N", "N", "N", "N", "N", "Ta", "Ta", "Ta", "Ta", "Ta", "N", "N", "N", "N", "N", "Ta", "Ta", "Ta", "Ta", "Ta", "N", "N", "N", "N", "N", "Ta", "Ta", "Ta", "Ta", "Ta", "N", "N", "N", "N", "N", "Ta", "Ta", "Ta", "Ta", "Ta", "N", "N", "N", "N", "N", "Ta", "Ta", "Ta", "Ta", "Ta", "N", "N", "N", "N", "N", "Ta", "Ta", "Ta", "Ta", "Ta", "N", "N", "N", "N", "N", "Ta", "Ta", "Ta", "Ta", "Ta", "Ti", "Ti", "Ti", "Ti", "Ti", "Ti", "Ti", "Ti", "Ti", "Ti", "N", "N", "N", "N", "N", "N", "N", "N", "N", "N", "Ti", "Ti", "Ti", "Ti", "Ti", "Ti", "Ti", "Ti", "Ti", "Ti", "N", "N", "N", "N", "N", "N", "N", "N", "N", "N", "Ti", "Ti", "Ti", "Ti", "Ti", "Ti", "Ti", "Ti", "Ti", "Ti", "N", "N", "N", "N", "N", "N", "N", "N", "N", "N", "Ti", "Ti", "Ti", "Ti", "Ti", "Ti", "Ti", "Ti", "Ti", "Ti", "N", "N", "N", "N", "N", "N", "N", "N", "N", "N"], "positions_angstrom": [[2.804, 6.47, 13.649], [4.284, 3.84, 13.586], [5.576, 1.05, 13.599], [1.602, 8.999, 13.631], [0.528, 11.704, 13.517], [6.4, 9.797, 12.846], [1.096, 7.167, 12.875], [2.481, 4.559, 12.906], [5.138, 12.332, 12.845], [3.881, 1.935, 12.884], [5.817, 6.234, 12.37], [0.675, 3.594, 12.387], [2.021, 1.011, 12.356], [4.559, 8.851, 12.374], [3.274, 11.463, 12.351], [3.918, 6.911, 11.768], [5.262, 4.289, 11.76], [0.076, 1.657, 11.77], [2.634, 9.525, 11.754], [1.375, 12.154, 11.715], [0.627, 8.521, 11.198], [1.939, 5.898, 11.226], [3.276, 3.286, 11.21], [5.872, 11.135, 11.194], [4.596, 0.654, 11.192], [5.224, 9.18, 10.381], [0.0, 6.565, 10.375], [1.334, 3.945, 10.39], [3.932, 11.804, 10.365], [2.665, 1.342, 10.38], [4.587, 5.589, 10.0], [5.919, 2.968, 10.006], [0.706, 0.361, 9.994], [3.278, 8.203, 10.011], [1.98, 10.82, 9.986], [1.359, 8.878, 9.161], [2.674, 6.26, 9.161], [3.988, 3.642, 9.161], [0.044, 11.497, 9.161], [5.303, 1.024, 9.161], [5.947, 7.904, 8.696], [0.733, 5.286, 8.696], [2.048, 2.667, 8.696], [4.633, 10.522, 8.696], [3.362, 0.049, 8.696], [3.998, 8.564, 7.897], [5.313, 5.946, 7.897], [0.098, 3.328, 7.897], [2.684, 11.183, 7.897], [1.413, 0.71, 7.897], [2.054, 7.588, 7.48], [3.369, 4.969, 7.48], [4.684, 2.351, 7.48], [0.74, 10.206, 7.48], [5.954, 12.824, 7.48], [0.094, 8.243, 6.587], [1.409, 5.625, 6.587], [2.724, 3.007, 6.587], [5.309, 10.862, 6.587], [4.038, 0.388, 6.587], [4.655, 7.255, 6.297], [5.97, 4.637, 6.297], [0.755, 2.019, 6.297], [3.34, 9.873, 6.297], [2.026, 12.492, 6.297], [2.692, 7.907, 5.5], [4.007, 5.289, 5.5], [5.322, 2.67, 5.5], [1.378, 10.525, 5.5], [0.107, 0.052, 5.5], [10.838, 10.802, 15.735], [8.06, 12.078, 15.164], [5.57, 13.499, 15.622], [9.439, 14.684, 15.86], [6.895, 16.069, 15.831], [10.814, 17.285, 15.539], [8.269, 18.712, 15.726], [5.55, 19.955, 15.851], [9.451, 21.249, 15.016], [7.026, 9.452, 15.73], [8.906, 10.208, 15.787], [6.288, 11.486, 15.911], [10.106, 12.758, 15.685], [7.536, 14.042, 15.737], [4.924, 15.408, 15.883], [8.833, 16.699, 15.664], [6.237, 18.003, 15.74], [10.222, 19.313, 15.888], [7.594, 20.609, 15.762], [4.924, 8.811, 15.67], [4.942, 8.844, 17.849], [8.884, 10.15, 17.881], [6.285, 11.462, 17.891], [10.153, 12.75, 17.876], [7.544, 14.046, 17.913], [4.932, 15.383, 17.924], [8.867, 16.708, 17.891], [6.24, 18.008, 17.899], [10.155, 19.334, 17.927], [7.584, 20.635, 17.906], [10.84, 10.802, 17.843], [8.221, 12.11, 17.931], [5.588, 13.417, 17.866], [9.505, 14.723, 17.897], [6.902, 16.041, 17.867], [10.815, 17.35, 17.876], [8.209, 18.662, 17.861], [5.597, 19.977, 17.872], [9.502, 21.286, 17.921], [6.929, 9.488, 17.858], [10.839, 10.804, 20.044], [8.223, 12.114, 20.044], [5.607, 13.423, 20.044], [9.52, 14.732, 20.044], [6.904, 16.041, 20.044], [10.817, 17.35, 20.044], [8.201, 18.659, 20.044], [5.584, 19.968, 20.044], [9.498, 21.278, 20.044], [6.926, 9.495, 20.044], [8.882, 10.15, 20.044], [6.266, 11.459, 20.044], [10.179, 12.768, 20.044], [7.563, 14.077, 20.044], [4.947, 15.386, 20.044], [8.86, 16.696, 20.044], [6.244, 18.005, 20.044], [10.157, 19.314, 20.044], [7.541, 20.623, 20.044], [4.969, 8.841, 20.044], [4.969, 8.841, 22.157], [8.882, 10.15, 22.157], [6.266, 11.459, 22.157], [10.179, 12.768, 22.157], [7.563, 14.077, 22.157], [4.947, 15.386, 22.157], [8.86, 16.696, 22.157], [6.244, 18.005, 22.157], [10.157, 19.314, 22.157], [7.541, 20.623, 22.157], [10.839, 10.804, 22.157], [8.223, 12.114, 22.157], [5.607, 13.423, 22.157], [9.52, 14.732, 22.157], [6.904, 16.041, 22.157], [10.817, 17.35, 22.157], [8.201, 18.659, 22.157], [5.584, 19.968, 22.157], [9.498, 21.278, 22.157], [6.926, 9.495, 22.157]]}, "structure_relaxed_by_DFT": {"cell_angstrom": [[6.529, 0.0, 0.0], [-0.044, 13.091, 0.0], [0.0, 0.0, 27.657]], "elements": ["N", "N", "N", "N", "N", "Ta", "Ta", "Ta", "Ta", "Ta", "N", "N", "N", "N", "N", "Ta", "Ta", "Ta", "Ta", "Ta", "N", "N", "N", "N", "N", "Ta", "Ta", "Ta", "Ta", "Ta", "N", "N", "N", "N", "N", "Ta", "Ta", "Ta", "Ta", "Ta", "N", "N", "N", "N", "N", "Ta", "Ta", "Ta", "Ta", "Ta", "N", "N", "N", "N", "N", "Ta", "Ta", "Ta", "Ta", "Ta", "N", "N", "N", "N", "N", "Ta", "Ta", "Ta", "Ta", "Ta", "Ti", "Ti", "Ti", "Ti", "Ti", "Ti", "Ti", "Ti", "Ti", "Ti", "N", "N", "N", "N", "N", "N", "N", "N", "N", "N", "Ti", "Ti", "Ti", "Ti", "Ti", "Ti", "Ti", "Ti", "Ti", "Ti", "N", "N", "N", "N", "N", "N", "N", "N", "N", "N", "Ti", "Ti", "Ti", "Ti", "Ti", "Ti", "Ti", "Ti", "Ti", "Ti", "N", "N", "N", "N", "N", "N", "N", "N", "N", "N", "Ti", "Ti", "Ti", "Ti", "Ti", "Ti", "Ti", "Ti", "Ti", "Ti", "N", "N", "N", "N", "N", "N", "N", "N", "N", "N"], "positions_angstrom": [[2.712, 6.409, 13.652], [4.31, 3.83, 13.541], [5.58, 1.046, 13.569], [1.615, 9.01, 13.622], [0.581, 11.74, 13.525], [6.34, 9.809, 12.887], [1.073, 7.205, 12.882], [2.498, 4.55, 12.893], [5.136, 12.277, 12.858], [3.913, 1.937, 12.876], [5.822, 6.237, 12.364], [0.673, 3.613, 12.388], [2.035, 1.025, 12.351], [4.534, 8.837, 12.386], [3.276, 11.45, 12.357], [3.929, 6.906, 11.732], [5.28, 4.306, 11.713], [0.105, 1.674, 11.732], [2.632, 9.52, 11.739], [1.392, 12.166, 11.705], [0.629, 8.513, 11.196], [1.937, 5.902, 11.207], [3.284, 3.294, 11.2], [5.887, 11.148, 11.202], [4.602, 0.671, 11.179], [5.23, 9.182, 10.386], [0.011, 6.573, 10.368], [1.345, 3.957, 10.379], [3.938, 11.808, 10.369], [2.682, 1.346, 10.368], [4.6, 5.596, 10.005], [5.936, 2.977, 10.005], [0.719, 0.369, 9.998], [3.288, 8.207, 10.013], [1.986, 10.824, 9.999], [1.359, 8.878, 9.161], [2.674, 6.26, 9.161], [3.988, 3.642, 9.161], [0.044, 11.497, 9.161], [5.303, 1.024, 9.161], [5.947, 7.904, 8.696], [0.733, 5.286, 8.696], [2.048, 2.667, 8.696], [4.633, 10.522, 8.696], [3.362, 0.049, 8.696], [3.998, 8.564, 7.897], [5.313, 5.946, 7.897], [0.098, 3.328, 7.897], [2.684, 11.183, 7.897], [1.413, 0.71, 7.897], [2.054, 7.588, 7.48], [3.369, 4.969, 7.48], [4.684, 2.351, 7.48], [0.74, 10.206, 7.48], [5.954, 12.824, 7.48], [0.094, 8.243, 6.587], [1.409, 5.625, 6.587], [2.724, 3.007, 6.587], [5.309, 10.862, 6.587], [4.038, 0.388, 6.587], [4.655, 7.255, 6.297], [5.97, 4.637, 6.297], [0.755, 2.019, 6.297], [3.34, 9.873, 6.297], [2.026, 12.492, 6.297], [2.692, 7.907, 5.5], [4.007, 5.289, 5.5], [5.322, 2.67, 5.5], [1.378, 10.525, 5.5], [0.107, 0.052, 5.5], [10.915, 10.811, 15.583], [8.142, 12.09, 15.107], [5.652, 13.498, 15.453], [9.502, 14.694, 15.749], [6.928, 16.07, 15.717], [10.88, 17.295, 15.461], [8.34, 18.712, 15.666], [5.601, 19.955, 15.7], [9.487, 21.265, 14.96], [7.091, 9.446, 15.549], [8.979, 10.205, 15.679], [6.342, 11.468, 15.839], [10.186, 12.772, 15.588], [7.601, 14.041, 15.67], [4.984, 15.411, 15.796], [8.873, 16.703, 15.547], [6.286, 18.001, 15.654], [10.273, 19.324, 15.8], [7.625, 20.602, 15.695], [4.965, 8.808, 15.593], [5.003, 8.848, 17.681], [8.926, 10.151, 17.715], [6.327, 11.452, 17.767], [10.222, 12.742, 17.731], [7.592, 14.037, 17.807], [4.976, 15.384, 17.801], [8.916, 16.718, 17.762], [6.284, 18.011, 17.768], [10.202, 19.33, 17.797], [7.622, 20.64, 17.78], [10.893, 10.801, 17.736], [8.279, 12.105, 17.823], [5.636, 13.42, 17.783], [9.548, 14.726, 17.78], [6.955, 16.038, 17.759], [10.865, 17.354, 17.794], [8.247, 18.662, 17.794], [5.645, 19.982, 17.759], [9.55, 21.291, 17.823], [6.965, 9.488, 17.775], [10.883, 10.805, 19.939], [8.267, 12.114, 19.939], [5.651, 13.423, 19.939], [9.564, 14.732, 19.939], [6.948, 16.041, 19.939], [10.861, 17.35, 19.939], [8.245, 18.66, 19.939], [5.629, 19.969, 19.939], [9.542, 21.278, 19.939], [6.97, 9.496, 19.939], [8.926, 10.15, 19.939], [6.31, 11.459, 19.939], [10.224, 12.768, 19.939], [7.607, 14.078, 19.939], [4.991, 15.387, 19.939], [8.904, 16.696, 19.939], [6.288, 18.005, 19.939], [10.201, 19.314, 19.939], [7.585, 20.623, 19.939], [5.013, 8.841, 19.939], [5.013, 8.841, 22.051], [8.926, 10.15, 22.051], [6.31, 11.459, 22.051], [10.223, 12.768, 22.051], [7.607, 14.078, 22.051], [4.991, 15.387, 22.051], [8.904, 16.696, 22.051], [6.288, 18.005, 22.051], [10.201, 19.314, 22.051], [7.585, 20.623, 22.051], [10.883, 10.805, 22.051], [8.267, 12.114, 22.051], [5.651, 13.423, 22.051], [9.564, 14.732, 22.051], [6.948, 16.041, 22.051], [10.861, 17.35, 22.051], [8.245, 18.66, 22.051], [5.629, 19.969, 22.051], [9.542, 21.278, 22.051], [6.97, 9.496, 22.051]]}, "notes_on_the_results": {"warnings": ["The first layer has been pulled out of shape. For 1 of its 10 Ti, the nearest atom of the film's other layers is 2.86 Å away, against 2.11 Å as it was laid. Parting the film just behind that layer wasn't calculated."]}, "run_times": ["search of a film's placings with PET-MAD (150 atoms): 196 s on 16 vCPUs (AMD EPYC).", "r²SCAN+rVV10 relaxation of a slab, 5 runs (70 to 150 atoms): 65 to 614 s each on 16 vCPUs (AMD EPYC, Intel Xeon)."]}